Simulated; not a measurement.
{"formula": "Y2Bi2O7", "space_group": "P2_1", "property": "surface energy and band edges", "of": {"face": "(1 0 1)", "termination": "3 O, with Bi at 0.30 Å, BiO2 at 0.46 Å, BiO at 0.70 Å, YO2 at 1.50 Å, BiO at 1.73 Å, Y at 1.98 Å, YO2 at 2.14 Å and YO3 at 2.87 Å beneath it as cut"}, "method": {"name": "r²SCAN on a slab, with HSE06 for the band edges that are marked so", "program": "dft", "known_error": "In our tests on ten faces, ionisation energies were on average 0.4 eV off in HSE06 and 0.8 in r²SCAN, and up to 1.1 and 1.7 too low (MgO), and seven faces' affinities 0.3 and 0.4 eV off on average, and up to 0.9 and 1.2; the surface energy is untested."}, "notes": ["The band edges are the crystal's own, and leave out the face's states in the gap.", "The cut breaks 16.7 Bi–O (2.03 to 2.56 Å) and 2.1 Y–O (2.52 Å) bonds per nm², besides 2.1 Bi–O (2.93 Å) contacts, for the two new faces together.", "The slab is bare and stoichiometric. A learned potential (PET-OMat) chose its cut and starting positions, from which r²SCAN relaxed it, with its middle held. A reconstruction may have been missed.", "The remaining notes are on the crystal's structure and ground state.", "The gap in r²SCAN is typically 20 to 30% too narrow, by our tests."], "caution": "Some of these results are doubtful; see the notes after them.", "structure": {"cell": {"a": 8.407, "b": 5.556, "c": 13.847, "beta": 98.23}, "sites": [["Y", "2a", 0.1226, 0, 0.0432], ["Y", "2a", 0.2721, 0.4428, 0.8702], ["Y", "2a", 0.3116, 0.8717, 0.6494], ["Y", "2a", 0.3209, 0.4459, 0.4519], ["Bi", "2a", 0.0061, 0.931, 0.7918], ["Bi", "2a", 0.0081, 0.4243, 0.5993], ["Bi", "2a", 0.3529, 0.9379, 0.2923], ["Bi", "2a", 0.4294, 0.4512, 0.154], ["O", "2a", 0.0499, 0.2257, 0.9053], ["O", "2a", 0.1023, 0.7177, 0.9246], ["O", "2a", 0.1195, 0.7049, 0.522], ["O", "2a", 0.141, 0.6971, 0.33], ["O", "2a", 0.1439, 0.5886, 0.7219], ["O", "2a", 0.1635, 0.1692, 0.3759], ["O", "2a", 0.2127, 0.2267, 0.5837], ["O", "2a", 0.2118, 0.2551, 0.1756], ["O", "2a", 0.3096, 0.7795, 0.1411], ["O", "2a", 0.3329, 0.0815, 0.8129], ["O", "2a", 0.3792, 0.3149, 0.0172], ["O", "2a", 0.4404, 0.5465, 0.3123], ["O", "2a", 0.4527, 0.6426, 0.7853], ["O", "2a", 0.4648, 0.7017, 0.5518]], "relaxed_in": "r²SCAN", "starting_structure": "a calculated one from the Alexandria database", "slab": {"atoms": 132, "thickness_A": 20.1, "surface_cell": {"a": 5.56, "b": 17.2, "gamma": 90.0}}}, "values": {"surface_energy_J_per_m2": 0.68, "ionisation_energy_eV": 5.87, "electron_affinity_eV": 4.24, "ionisation_energy_hse06_eV": 6.31, "electron_affinity_hse06_eV": 3.94, "gap_at_face_eV": 0.86, "filled_surface_states_above_valence_top_eV": 0.12, "empty_surface_states_below_conduction_bottom_eV": 0.65, "tensile_surface_stress_averaged_over_directions_N_per_m": 0.1, "outer_atoms_move_out_from_slab_middle_A": {"O": {"least": -1.22, "greatest": -0.02}}}, "ground_state": {"method": "r²SCAN", "program": "dft", "energy_above_hull_meV_per_atom": 76, "magnetic_order": "none"}, "notes_on_the_results": {"notes": ["Relaxing forms new Bi–O bonds of 2.03 Å in place of severed ones.", "It moves O atoms by up to 2.4 Å, so the values are of a face that has rearranged, and may no longer end as it was cut.", "The surface stress isn't converged with thickness: a thinner slab gives 0.4 N/m.", "The values leave out spin–orbit coupling, which takes the crystal's gap from 1.63 to 1.65 eV, and can move both band edges."]}, "run_times": {"this_property": ["The learned potential PET-OMat, first guess at the structure, which DFT may not use (44 atoms): 24 s on 4 vCPUs (AMD EPYC).", "The learned potential PET-OMat, screening and relaxations of candidate slabs, 4 runs: from 3.3 min (at most 128 atoms, 1 face) to 9.8 min (at most 200 atoms, 7 faces) on 16 vCPUs (AMD EPYC), summing to 25 min.", "r²SCAN relaxation in a fixed cell, 6 runs (cell with vacuum): from 25 s (44 atoms, 6 k-points, 11 steps) to 5.7 min (132 atoms, 8 k-points, 9 steps) on 16 vCPUs, summing to 15 min.", "r²SCAN single point, 17 runs: from 16 s (88 atoms, 3 k-points, cell with vacuum) to 11 min (176 atoms, 35 k-points, cell with vacuum) on 16 vCPUs, summing to 32 min.", "r²SCAN single point with band energies, 4 runs: from 18 s (44 atoms, 18 k-points, bands at 1 k-point) to 6.3 min (132 atoms, 12 k-points, bands at 18 k-points, cell with vacuum) on 16 vCPUs (Intel Xeon), summing to 17 min.", "r²SCAN single point with band energies (44 atoms, 12 k-points, bands at 1 k-point): 38 s on 4 vCPUs (Intel Xeon).", "HSE06 single point with band energies (44 atoms, 18 k-points, bands at 4 k-points): 87 s on 32 vCPUs (Intel Xeon).", "HSE06 single point, 3 runs (cell with vacuum): from 61 s (44 atoms, 6 k-points) to 6.4 min (88 atoms, 3 k-points) on 16 vCPUs, summing to 9.2 min.", "Together these used 27 vCPU-hours.", "These runs were for 4 cuts of its faces together."]}}